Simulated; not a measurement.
{"formula": "Ni3Zn2B", "space_group": "C2/m", "property": "electric field gradients and quadrupole couplings", "method": {"name": "r²SCAN", "program": "our DFT code", "known_error": "In our tests on 74 crystals, 83 quadrupole couplings of various elements lay typically 10% from the measured ones, and within 25% four times in five, though small ones can be far off."}, "notes": ["The gradients are for atoms at rest. Vzz is the tensor's principal value of largest size. A coupling is the size of eQVzz/h, for the isotope's tabulated quadrupole moment Q (Stone, IAEA, INDC(NDS)-0833, 2021). A site's number counts its element's sites in the structure's order."], "caution": "Some of these results are doubtful; see the notes after them.", "values": {"sites": {"Ni1": {"Vzz_1e21_V_per_m2": -1.6, "asymmetry": 0.37, "isotope": "61Ni", "quadrupole_coupling_size_MHz": 6.26, "highest_NQR_line_MHz": 3.2}, "Ni2": {"Vzz_1e21_V_per_m2": 2.25, "asymmetry": 0.56, "isotope": "61Ni", "quadrupole_coupling_size_MHz": 8.8, "highest_NQR_line_MHz": 4.62}, "Ni3": {"Vzz_1e21_V_per_m2": -2.1, "asymmetry": 0.52, "isotope": "61Ni", "quadrupole_coupling_size_MHz": 8.23, "highest_NQR_line_MHz": 4.29}, "Zn1": {"Vzz_1e21_V_per_m2": -3.24, "asymmetry": 0.03, "isotope": "67Zn", "quadrupole_coupling_size_MHz": 9.56, "highest_NQR_line_MHz": 2.87}, "Zn2": {"Vzz_1e21_V_per_m2": -1.64, "asymmetry": 0.83, "isotope": "67Zn", "quadrupole_coupling_size_MHz": 4.83, "highest_NQR_line_MHz": 1.31}, "B": {"Vzz_1e21_V_per_m2": -0.17, "asymmetry": 0.66, "Vzz_axis": "at 89° to its shortest bond (to Ni)", "isotope": "11B", "quadrupole_coupling_size_MHz": 0.165, "highest_NQR_line_MHz": 0.088}}}, "structure": {"cell": {"a": 16.756, "b": 2.606, "c": 6.128, "beta": 111.31}, "sites": [["Ni", "4i", 0.0793, 0, 0.1092], ["Ni", "4i", 0.1164, 0, 0.5608], ["Ni", "4i", 0.2402, 0, 0.32], ["Zn", "4i", 0.3247, 0, 0.0576], ["Zn", "4i", 0.4877, 0, 0.2797], ["B", "4i", 0.3468, 0, 0.6413]], "relaxed_in": "r²SCAN", "starting_structure": "a calculated one from the Open Quantum Materials Database"}, "ground_state": {"method": "r²SCAN", "program": "our DFT code", "energy_above_hull_meV_per_atom": 0, "magnetic_order": "none"}, "notes_on_the_results": {"notes": ["By Löwdin's projections, B's p orbital along the axis of Vzz holds 1.02 electrons, and the two across it 0.95 each on average. These counts move charge from anions to cations, so they compare only between sites with like neighbours, and to about 0.03 electron. In our tests an imbalance of under 0.2 electron followed the gradient poorly.", "The gradient at Ni1, Ni2 and Ni3 is less sure than the known error says. In our repeats of gradients over 0.3 × 10²¹ V/m² that passed our other checks, our DFT code's and VASP's sizes differed by over a quarter at 17 of 48 sites of Ni and 12 of 44 of Ir, against 4% of all others.", "At Ni1, Ni2, Ni3, Zn1 and Zn2, a coarser mesh of k-points may change the gradient by up to a quarter, or by 0.04 × 10²¹ V/m² where it is small.", "Where the asymmetry is near 1, Vzz's sign and axis say little."]}, "run_times": {"this_property": ["Our DFT code, r²SCAN single point with electric field gradients, 2 runs (12 atoms): 18 s (784 k-points) and 42 s (1,536 k-points) on 16 vCPUs (AMD EPYC).", "Our DFT code, r²SCAN single point (12 atoms, 784 k-points): 27 s on 16 vCPUs (AMD EPYC).", "Together these used 23 vCPU-minutes."]}}